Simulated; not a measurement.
{"formula": "YSc2MgN", "space_group": "P4/mmm", "property": "orbital make-up of the electronic states", "method": {"name": "r²SCAN, with Löwdin's projections of the states", "program": "our DFT code", "known_error": "In our tests on 61 crystals, our DFT code and VASP agreed within 0.05 eV on a centre and 1 point on a share nine times in ten, but another choice of orbitals often changes a share by 10 to 60% of itself, and typically moves a centre by 0.1 eV, or by 0.3 for an early metal's d and 0.7 for a metal's p."}, "notes": ["Our DFT code projects the states on free atoms' orbitals, made orthogonal by Löwdin's method, and our own script averages over energy, so counts and shares are approximate.", "A shell's centre is the mean energy of the middle 80% of its filled states, over all its element's atoms, and its marks are the means around their 10% and 90% points. Its count includes its share of the bonds, so a formally empty shell has one too.", "What a shell has below the lowest energy that is counted, as in the 2s bands of N, O and F, is left out, so its count can be short.", "Energies are from the Fermi level, and states are counted down to −12 eV. A shell may have gaps between its marks, so its centre is a mean and needn't be a level. Weight in a distant band can pull a mark far out, and the centre too.", "Densities of states are of both spins, and are converged to about 5%, except beside narrow peaks and in dips. Those at the Fermi level are averaged over about 0.1 eV, so beside a steep edge they take in its tail.", "The rest of the states lies in shells that aren't named, such as most elements' outer s, or in no orbital, as between the atoms. Most metals' empty p shells aren't projected on, so their neighbours' counts and shares take in part of that weight.", "The d shells of Y and Sc are wide enough to take in part of the neighbours' states, so their weight in the filled states and at the Fermi level can be too high."], "caution": "The crystal's structure or ground state is in some doubt; see the notes after the results.", "structure": {"cell": {"a": 4.532, "c": 4.863}, "sites": [["Y", "1a", 0, 0, 0], ["Sc", "2e", 0, 0.5, 0.5], ["Mg", "1c", 0.5, 0.5, 0], ["N", "1b", 0, 0, 0.5]], "relaxed_in": "r²SCAN", "starting_structure": "a calculated one from the Alexandria database"}, "values": {"filled_shells": {"Y 4d": {"electrons_per_atom": 2.3, "centre_eV": -1.49, "lower_mark_eV": -4.3, "upper_mark_eV": -0.2}, "Sc 3d": {"electrons_per_atom": 1.8, "centre_eV": -1.51, "lower_mark_eV": -4.3, "upper_mark_eV": -0.2}, "N 2p": {"electrons_per_atom": 4.3, "centre_eV": -3.95, "lower_mark_eV": -4.9, "upper_mark_eV": -3.0}}, "states_at_the_fermi_level_per_eV_per_atom": 0.74, "mean_states_per_eV_per_atom_in_ranges_from_the_fermi_level": {"−1.5 to 0 eV": 0.7, "−0.3 to 0 eV": 0.88, "0 to 0.3 eV": 0.52, "0 to 1.5 eV": 0.72}, "shares_at_the_fermi_level_percent": {"Sc 3d": 57, "Y 4d": 29, "N 2p": 1, "the rest": 13}, "states_at_the_fermi_level_per_eV_per_atom_of_its_element": {"Y 4d": 1.07, "Sc 3d": 1.06, "N 2p": 0.023}}, "ground_state": {"method": "r²SCAN", "program": "our DFT code", "energy_above_hull_meV_per_atom": 67, "magnetic_order": "ferromagnetic", "kind_of_order_is_decided_in_this_method": false}, "notes_on_the_results": {"notes": ["Within 1.5 eV of the Fermi level the density of states, per eV and atom and averaged over about 0.1 eV, is highest (1.03) at +1.35 eV. Within 1.5 eV of the Fermi level it is lowest (0.39) at the lower end of that range.", "The remaining notes are on the crystal's structure and ground state.", "The magnetic order is undecided, since a rougher run with opposed spins, which are slight within the atomic spheres, ended near or below parallel spins and wasn't followed up. DFT often gives a metal weak moments that the real one lacks, so this one's may not be real."]}, "run_times": {"this_property": ["Our DFT code, r²SCAN single point with density of states (5 atoms, 448 k-points, 3,150-point k-mesh for the density of states, spin-polarised): 32 s on 16 vCPUs (Intel Xeon)."]}}